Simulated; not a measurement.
{"formula": "Mg2AgAl", "space_group": "Pmmm", "property": "optical response and colour of a metal", "method": {"name": "r²SCAN", "program": "dft", "known_error": "In our tests on 21 metals, its reflectance near 633 nm missed the measured one by 4 percentage points in the median, but by 19 to 28 in copper, TiN and AuAl₂, and in an earlier test by 38 in VN."}, "notes": ["The spectrum is that of independent particles, without local fields or spin–orbit coupling. The free electrons' damping isn't calculated, but taken as 0.1 eV. The transitions between bands are smeared by 0.1 eV, and their lifetimes, which would smooth peaks and dips, are left out.", "A reflectance is a flat surface's at normal incidence, and the colour is that of its mirror reflection in daylight. They and ε are means over polarisations. The film is free-standing and has that mean ε, and the sunlight is AM1.5G. The sphere is far smaller than the wavelength, and a value for a range is a mean over photon energy.", "r²SCAN puts the filled d bands of Ag too high, so any transitions from them begin too low, in a true metal by some tenths of an eV.", "The lowest plasmon is taken as the first energy at which ε₁ rises through zero with an ε₂ under 2, or under 5 if that zero is sharp. The strongest peak of energy loss can lie far higher. Over 8 eV ε₁ often grazes zero, so the plasmon can be many eV wide, and another zero could have counted. Its energy hasn't been tested against measurement."], "values": {"unscreened_plasma_energy_of_free_electrons_eV": 7.71, "least_unscreened_plasma_energy_over_polarisations_eV": 7.23, "polarisation_of_plasmon_and_onset": "along b", "lowest_plasmon_eV": 11.53, "interband_onset_eV": null, "reflectance_percent": {"450 nm": 83, "550 nm": 87, "633 nm": 85, "650 nm": 84}, "permittivity_at_633_nm": {"ε1": -34, "ε2": 22}, "interband_ε2": {"0.5 eV": 80, "0.75 eV": 64, "1 eV": 58, "1.25 eV": 39, "1.5 eV": 32, "2 eV": 19, "3 eV": 5.9, "5 eV": 1.5}, "plasmonic_quality_−ε1/ε2_at_633_nm": 1.6, "colour_CIELAB": {"L*": 94, "a*": -2, "b*": 2, "C*": 3}, "sunlight_absorbed_by_an_opaque_piece_percent": 16, "daylight_through_a_10_nm_film_percent": 18, "width_of_hyperbolic_range_eV": 0.0, "absorption_of_a_small_sphere_in_water_um2_per_um3": {"400 to 700 nm": 7.3, "700 to 1350 nm": 2.0}, "mean_interband_ε2_from_800_to_2500_nm": 52}, "structure": {"cell": {"a": 3.175, "b": 3.777, "c": 6.169}, "sites": [["Mg", "2q", 0, 0, 0.244], ["Ag", "1f", 0.5, 0.5, 0], ["Al", "1h", 0.5, 0.5, 0.5]], "relaxed_in": "r²SCAN", "starting_structure": "a calculated one from the Alexandria database"}, "ground_state": {"method": "r²SCAN", "program": "dft", "energy_above_hull_meV_per_atom": 67, "magnetic_order": "none"}, "notes_on_the_results": {"notes": ["The free electrons' plasma energy is 7.71 eV (7.3 along a, 8.5 along b and 7.2 along c). The plasmon is given for light polarised along b, where the crystal conducts best. With the transitions between bands, the lowest plasmon lies at 11.53 eV, where that polarisation's ε₁ rises through zero and ε₂, with the free electrons' part, is 0.66.", "For light polarised along b, the ε₂ of the transitions between bands is already over 1 at 0.3 eV, the lowest energy that is looked at, so no onset is given. A clear window, in which it stays under 1 just above the plasmon, is looked for only where the plasmon lies under 5 eV.", "At 633 nm, depending on the polarisation, it reflects 87% along a, 87% along b and 80% along c, a contrast of 8 points by the unrounded values.", "The absorption of a small sphere of it in water has no strong, clear peak between 0.5 and 5 eV, but rises to 289 μm² per μm³ by 5 eV. The sphere's plasmon needs ε₁ near −3.5 and a small ε₂.", "The remaining notes are on the crystal's structure and ground state.", "Another structure of this formula, one from Alexandria in space group Cmcm, lies 51 meV per atom below the crystal."]}, "run_times": {"this_property": ["r²SCAN single point with independent-particle optics (4 atoms, 792 k-points, 396-point k-mesh for the optics, 47 bands, k·p interpolation between the k-points): 54 s on 4 vCPUs (Intel Xeon)."]}}